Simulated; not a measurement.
{"formula": "Mg2ZrZn", "space_group": "Pmmm", "property": "magnetic ground state among collinear orders", "method": {"name": "r²SCAN", "program": "dft", "known_error": "On metals with no moment on V to Ni or in an f shell in our tests, it told rightly whether a magnet has a net moment or is an antiferromagnet in 4 of 7, gave moments to 7 of 18 that have no magnetic order, and made weak magnets' moments several times too large. Its competing phases and elements may have used any of our builds. Put on one zero, their energies agreed within 0.13 meV per atom in nine of ten, but about one magnetic run in fifty ended in another state."}, "notes": ["The moments are spins alone, and a site's is that within a sphere whose radius is about 0.4 of its atom's shortest bond."], "caution": "Some of these results are doubtful; see the notes after them.", "structure": {"cell": {"a": 3.933, "b": 4.395, "c": 4.547}, "sites": [["Mg", "1a", 0, 0, 0], ["Mg", "1f", 0.5, 0.5, 0], ["Zr", "1d", 0.5, 0, 0.5], ["Zn", "1g", 0, 0.5, 0.5]], "relaxed_in": "r²SCAN", "starting_structure": "a calculated one from the Alexandria database"}, "values": {"magnetic_order": "antiferromagnetic", "kind_of_order_is_decided_in_this_method": true, "net_moment_μB_per_formula_unit": 0.0, "site_moments_μB": {"Zr": [0.35, -0.35]}, "list_of_orders": [{"order": "the ground state's order (spins opposed in all of the Zr–Zr pairs at 3.86 Å)", "energy_meV_per_magnetic_atom": -2.3}, {"order": "no moments", "energy_meV_per_magnetic_atom": 0}]}, "ground_state": {"method": "r²SCAN", "program": "dft", "energy_above_hull_meV_per_atom": 80}, "notes_on_the_results": {"notes": ["By their coarse meshes of k-points, the list's energies can be several meV off.", "Spins are opposed in all of the Zr–Zr pairs at 3.93 Å and in all at 4.39 Å. The spins form alternating (111) layers, 2.5 Å apart. Only some starts reach its moments, and DFT often gives such a metal moments that the real one lacks, so this one's may not be real.", "This is the lowest state found from 11 collinear starts. The list's distances and energies, per Zr, are from rougher runs with fewer k-points, on the structure relaxed from parallel spins. With the two compared states relaxed and with the full k-points, this state lies 4.5 meV per Zr below the state without moments."]}}